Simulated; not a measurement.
{"formula": "SrAuBi2", "space_group": "Cmcm", "property": "Bader charges", "method": {"name": "r²SCAN+rVV10, with Bader's analysis of the density", "program": "our DFT code", "known_error": "In our tests on over 100 crystals, our DFT code's and VASP's mean charges of an element differed by 0.01 e in the median, and by about 0.3 e at most, in perchlorates, where our DFT code's match a calculation with all the electrons."}, "notes": ["Sites are numbered by element in the order of the structure's list, and are given only where an element's atoms differ by 0.05 e or more.", "A Bader charge is not an oxidation state: in a salt it's usually smaller, and in an alloy it also counts how the atoms share the space.", "Our own script averages the atoms' charges, and gives any maximum of the density on a bond between two like atoms of a non-metal or metalloid to those atoms.", "Electrons between the atoms, as in an electride, count as an atom's unless the density has a maximum there.", "The values leave out spin–orbit coupling."], "values": {"mean_charges_e": {"Sr": 1.44, "Au": -0.97, "Bi": -0.23}, "charges_of_unlike_sites_e": {"Sr1": 1.47, "Sr2": 1.41, "Bi1": -0.18, "Bi2": -0.59, "Bi3": -0.08}, "mean_basin_volumes_Å3": {"Sr": 21.3, "Au": 30.0, "Bi": 34.7}}, "structure": {"cell": {"a": 4.674, "b": 18.858, "c": 10.957}, "sites": [["Sr", "4a", 0, 0, 0], ["Sr", "4c", 0, 0.1851, 0.25], ["Au", "8f", 0, 0.3606, 0.5435], ["Bi", "4c", 0, 0.384, 0.25], ["Bi", "4c", 0, 0.5483, 0.25], ["Bi", "8f", 0, 0.1984, 0.5813]], "relaxed_in": "r²SCAN+rVV10", "starting_structure": "a calculated one from the Alexandria database"}, "ground_state": {"method": "r²SCAN+rVV10", "program": "our DFT code", "energy_above_hull_meV_per_atom": 92, "magnetic_order": "none"}, "run_times": {"this_property": ["Our DFT code, r²SCAN+rVV10 single point with Bader charges (16 atoms, 270 k-points): 24 s on 16 vCPUs (AMD EPYC)."]}}